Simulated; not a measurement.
{"material": "amorphous Zr₆₆Si₁₈W₁₆", "family": "amorphous metals", "design": {"base": "Zr", "second": "W", "second_percent": 16, "third": "Si", "third_percent": 18, "fourth": null, "fourth_percent": 0}, "nominal_atomic_percent": {"Si": 18.0, "W": 16.0, "Zr": 66.0}, "method": "One cell of this glass, which learned potentials quenched from the melt and DFT then relaxed. One cell's values scatter about the glass's. So fast a quench leaves more disorder than a real glass has, and the composition may really crystallise or unmix. VASP then calculated the cells in r²SCAN at one k-point, without spin. A cell counts as relaxed if no force is over 0.15 eV/Å. For the moduli, our DFT code relaxed the atoms of this cell further, to a tolerance of 0.01 eV/Å, in r²SCAN at one k-point, at VASP's volume and with spin treated as in VASP. No atom moved by more than 0.02 Å. Our DFT code then relaxed the atoms again under each of six strains, at ±1%. A cell gives no moduli if an atom then moves by over 0.15 Å. One k-point is coarse for a metal, so a finer mesh could move the moduli either way. The moduli are Voigt's averages, an upper bound. Neighbours are counted within the mean of their solid-angle shells, and their means are over the atoms. The mean bond length averages each kind of bond's median. The formation energy is from the elements' crystals and molecules, whose runs had their own cutoff and k-meshes, with no correction.", "check_against_measurements": {"summary": "Against measurements on amorphous metals, this method's mean error, and its root-mean-square error in a change, were: density 3% high and 9% (31 cases); Young's modulus 9% low and 17% (58 cases, and 2 with no value). Over amorphous materials of all sorts, they were 1% high and 2% for 50 bond lengths, and 1% high and 13% for 53 coordination numbers. No formation energy or thermal conductivity was compared. Magnetisations were compared almost only for alloys rich in Fe, Co and Ni. The spins start parallel, so a dilute alloy can keep a moment here and really be no ferromagnet, as Co₄₅Y₅₅ did, with 0.12 T. Moduli for which DFT relaxed the atoms under strain, as here, weren't compared with measurements. In those that were, a learned potential proposed how the atoms shift, which relaxes them less fully, and so gives stiffer values. So this record's method is probably further below measured moduli, on average, than that comparison shows.", "properties": {"density": {"bar": "missed, with an error in a change of 9%, against a bar of 5.5% and 80% for predicting no change", "least_change_taken_as_resolved": "10%"}, "Young's modulus": {"bar": "unchecked", "least_change_taken_as_resolved": "22%"}}}, "atoms_in_the_cell": {"Si": 18, "W": 16, "Zr": 66}, "density_g_per_cm3": 7.783, "youngs_modulus_gpa": 95.555, "mean_coordination": 12.28, "mean_bond_length_angstrom": 3.07, "formation_energy_ev_per_atom": -0.191, "bulk_modulus_gpa": 119.043, "shear_modulus_gpa": 34.971, "failures": [], "structure_from_the_learned_potential": {"cubic_cell_side_angstrom": 12.658, "positions_angstrom": {"Si": [[8.353, 8.252, 10.727], [0.848, 10.497, 2.941], [5.683, 11.017, 1.577], [12.189, 4.754, 8.647], [0.644, 5.265, 3.364], [11.641, 5.409, 11.952], [0.486, 1.884, 6.118], [6.491, 1.206, 10.52], [4.388, 3.772, 0.727], [1.464, 11.339, 6.559], [5.822, 6.936, 3.952], [2.487, 8.911, 12.614], [8.784, 4.635, 1.982], [12.36, 0.892, 0.936], [11.835, 9.498, 10.855], [0.629, 8.086, 9.355], [5.397, 11.654, 5.765], [11.312, 9.399, 2.885]], "W": [[7.088, 0.302, 2.384], [0.501, 7.564, 11.937], [6.259, 0.085, 7.906], [6.877, 4.348, 7.182], [9.631, 6.663, 5.406], [0.181, 9.627, 5.117], [10.372, 4.567, 3.925], [6.175, 8.452, 8.828], [11.257, 5.711, 1.796], [9.77, 0.338, 0.713], [1.586, 7.126, 4.964], [6.931, 10.166, 7.081], [7.317, 12.172, 12.543], [11.654, 7.193, 4.043], [1.786, 8.927, 7.228], [10.124, 4.118, 10.279]], "Zr": [[12.229, 2.589, 3.335], [3.328, 8.154, 9.757], [7.477, 4.653, 4.39], [9.759, 4.919, 7.428], [8.932, 2.035, 3.121], [1.84, 3.232, 8.098], [9.216, 1.293, 10.867], [10.642, 8.14, 0.416], [4.682, 4.769, 5.801], [0.028, 2.867, 10.861], [1.167, 7.88, 2.209], [4.861, 0.91, 0.361], [8.921, 10.624, 2.097], [4.039, 0.154, 10.005], [5.361, 2.775, 3.034], [6.493, 9.713, 4.089], [2.007, 6.1, 7.424], [1.803, 0.484, 11.889], [6.36, 1.84, 5.687], [1.184, 4.561, 0.743], [6.928, 10.93, 9.959], [1.338, 0.157, 4.052], [11.971, 10.321, 8.208], [3.056, 10.173, 4.631], [9.532, 10.708, 11.416], [11.307, 2.114, 8.276], [1.667, 10.489, 10.489], [3.383, 0.759, 6.423], [11.502, 12.313, 5.994], [7.301, 9.031, 0.486], [11.788, 12.501, 10.859], [6.228, 5.706, 1.466], [12.359, 10.678, 0.581], [4.671, 10.233, 11.779], [2.347, 3.256, 4.628], [10.636, 3.165, 0.556], [7.5, 2.638, 0.507], [10.809, 7.019, 9.976], [12.426, 4.574, 5.905], [7.837, 5.935, 9.33], [8.667, 7.291, 2.895], [11.058, 12.125, 3.243], [2.441, 1.969, 1.762], [9.128, 8.89, 8.22], [7.122, 7.155, 6.422], [4.95, 2.668, 8.43], [4.462, 8.493, 2.011], [4.731, 5.776, 8.8], [4.316, 7.963, 6.203], [5.887, 7.26, 11.373], [3.491, 5.556, 2.966], [11.848, 7.431, 7.007], [9.309, 12.105, 8.153], [3.99, 10.674, 7.989], [1.511, 5.554, 10.377], [4.456, 0.022, 3.477], [2.819, 11.26, 1.363], [6.114, 4.058, 11.04], [8.154, 12.153, 5.171], [9.797, 9.556, 5.247], [9.843, 2.394, 5.728], [1.16, 0.379, 8.687], [3.45, 6.301, 12.603], [3.141, 3.05, 11.054], [8.8, 5.816, 12.247], [8.088, 2.43, 8.463]]}}, "structure_relaxed_by_dft": {"cubic_cell_side_angstrom": 12.641, "positions_angstrom": {"Si": [[8.317, 8.326, 10.735], [0.83, 10.325, 2.92], [5.473, 11.06, 1.499], [12.243, 4.655, 8.691], [0.634, 5.162, 3.413], [11.584, 5.473, 12.022], [0.581, 1.817, 6.148], [6.435, 1.273, 10.458], [4.538, 3.822, 0.76], [1.431, 11.268, 6.455], [5.837, 6.976, 3.977], [2.412, 8.956, 12.602], [8.861, 4.733, 1.952], [12.499, 0.892, 0.961], [11.778, 9.536, 10.72], [0.625, 8.096, 9.316], [5.315, 11.552, 5.628], [11.2, 8.995, 2.765]], "W": [[7.148, 0.155, 2.333], [0.408, 7.618, 11.925], [6.154, 0.077, 7.766], [6.921, 4.433, 7.051], [9.568, 6.21, 5.544], [0.096, 9.495, 5.072], [10.507, 4.59, 3.818], [6.135, 8.563, 8.862], [11.284, 6.14, 1.814], [9.9, 0.384, 0.776], [1.692, 6.943, 5.096], [6.901, 10.147, 6.989], [7.225, 12.208, 12.481], [11.71, 7.06, 4.31], [1.765, 8.829, 7.139], [10.146, 4.062, 10.402]], "Zr": [[12.176, 2.377, 3.457], [3.306, 8.145, 9.727], [7.466, 4.661, 4.279], [9.743, 4.739, 7.777], [9.009, 1.994, 3.169], [1.834, 3.011, 8.304], [9.123, 1.389, 10.942], [10.42, 8.252, 0.176], [4.652, 4.824, 5.804], [0.055, 2.862, 11.013], [1.2, 7.741, 2.237], [4.818, 0.964, 0.28], [8.996, 10.547, 2.141], [3.985, 0.271, 9.829], [5.34, 2.742, 3.055], [6.501, 9.716, 3.957], [2.043, 5.952, 7.56], [1.885, 0.622, 11.727], [6.327, 1.838, 5.669], [1.137, 4.676, 0.754], [6.891, 11.118, 9.891], [1.316, 0.058, 4.02], [11.971, 10.3, 8.106], [3.018, 10.023, 4.593], [9.507, 10.823, 11.355], [11.264, 2.042, 8.29], [1.66, 10.514, 10.428], [3.374, 0.703, 6.4], [11.431, 12.312, 5.893], [7.247, 9.222, 0.463], [11.739, 12.544, 10.911], [6.289, 5.821, 1.496], [12.389, 10.54, 0.53], [4.596, 10.264, 11.645], [2.401, 3.176, 4.619], [10.648, 3.173, 0.621], [7.5, 2.643, 0.687], [10.804, 6.965, 9.933], [12.424, 4.479, 5.946], [7.747, 6.113, 9.211], [8.742, 7.358, 3.0], [11.092, 11.947, 3.199], [2.449, 2.049, 1.731], [9.14, 9.035, 8.279], [7.247, 7.326, 6.326], [4.968, 2.756, 8.329], [4.463, 8.493, 1.969], [4.73, 5.725, 8.923], [4.374, 7.912, 6.37], [5.902, 7.251, 11.374], [3.512, 5.545, 2.952], [11.821, 7.309, 7.059], [9.303, 12.114, 8.127], [3.954, 10.609, 7.97], [1.446, 5.587, 10.447], [4.34, 0.074, 3.38], [2.697, 11.351, 1.34], [6.354, 4.058, 11.021], [8.114, 12.106, 5.085], [9.803, 9.466, 5.287], [9.656, 2.588, 5.758], [1.081, 0.231, 8.628], [3.468, 6.364, 12.586], [3.261, 3.26, 11.068], [8.748, 5.828, 12.165], [8.038, 2.307, 8.366]]}}, "run_times": ["tight r²SCAN relaxation in our DFT code, 6 runs (100 atoms): 21 to 73 s each on 16 vCPUs (AMD EPYC, Intel Xeon).", "r²SCAN relaxations in our DFT code at a strain of each sign, 31 runs (100 atoms): 48 to 246 s each on 16 vCPUs (AMD EPYC, Intel Xeon)."]}